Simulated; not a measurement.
{"formula": "BaNb7O9", "space_group": "P4/mmm", "property": "dilute substitutional solute", "of": {"solute": "Co"}, "method": {"name": "r²SCAN supercell, relaxed in a fixed cell and corrected for its strain", "program": "dft", "known_error": "In pure non-magnetic metals, plain r²SCAN missed 22 measured heats of solution by 0.13 eV on average and up to 0.5, 32 changes of volume by 0.6 Å³ and up to 3.8, with transition metals' the worst, and 18 bindings with a vacancy by 0.07 eV and up to 0.2, and all three heats at saturation were 0.3 to 0.7 eV too high; no compound was checked."}, "notes": ["One atom of Co took the place of one of Nb or O or Ba in a supercell of 85 atoms that repeats every 9.4 Å, and the atoms were relaxed in the fixed cell. Each of eight unlike sites was calculated.", "An element's sites are numbered in the order in which the structure lists them."], "structure": {"cell": {"a": 4.201, "c": 12.443}, "sites": [["Ba", "1a", 0, 0, 0], ["Nb", "1d", 0.5, 0.5, 0.5], ["Nb", "2h", 0.5, 0.5, 0.1684], ["Nb", "4i", 0, 0.5, 0.3285], ["O", "1c", 0.5, 0.5, 0], ["O", "2e", 0, 0.5, 0.5], ["O", "2g", 0, 0, 0.3345], ["O", "4i", 0, 0.5, 0.1608]], "relaxed_in": "r²SCAN", "starting_structure": "a measured one from the Crystallography Open Database"}, "values": {"replaces": "Nb", "site": ["Nb", "1d", 0.5, 0.5, 0.5], "heat_of_solution_from_its_element_eV": 1.74, "chemical_potential_of_the_replaced_atom_for_that_heat_from_its_element_eV": -0.13, "heat_of_solution_at_saturation_eV": 1.87, "change_of_volume_Å3_per_solute_atom": -4.1, "solute_moment_μB": 1.9}, "ground_state": {"method": "r²SCAN", "program": "dft", "energy_above_hull_meV_per_atom": 0, "magnetic_order": "none"}, "notes_on_the_results": {"notes": ["Its heat of solution on Nb1 is 1.74 eV, counted from ferromagnetic fcc Co (space group Fm-3m, lower in r²SCAN than its usual form). That is for the growth of the host that favours the solute most, with a chemical potential, counted from the element at 0 K, of −0.13 eV for Nb, in equilibrium with solid NbO from the Materials Project and solid Ba₃Nb₁₆O₂₃ from the Materials Project. The heat would be 1.98 eV on Nb3, 2.36 eV on Nb2, 2.92 eV on O2, 3.38 eV on O3, 3.63 eV on Ba, 4.30 eV on O4 and 4.50 eV on O1, in the growth that favours each. So those differences needn't be site preferences. The Co prefers the site of Nb1 to that of O2 by 1.34 eV where the host is grown poorest in Nb or Ba, and the site of Nb1 to that of O2 by 1.05 eV where it is poorest in O. At saturation the heat on Nb1 is 1.87 eV, with chemical potentials, counted from the elements at 0 K, of −0.13 eV for Co and −0.13 eV for Nb, in equilibrium with solid NbO from the Materials Project, solid Ba₃Nb₁₆O₂₃ from the Materials Project and solid NbCo from the Materials Project. The higher the heat at saturation, the less dissolves. r²SCAN puts the magnetic metal Co too low in energy beside many of its compounds, so a heat that is counted from it may be some tenths of an eV too high, above all where the solute loses its moment.", "With the Co on Nb1, relaxing moves the nearest atoms: 4 O by 0.04 Å outwards. The Co stays on the site, and as nearest neighbours has 4 O at 2.14 Å. By the cell's stress and the host's bulk modulus, each atom of Co would shrink the crystal by 4.1 Å³, or 32% of a mean atom's volume. The Co has a moment of 1.93 μB. A real solute's may fluctuate or be screened, which this calculation can't show, and its size and heat depend on it. The cell has a net moment of 2.17 μB, along the solute's.", "On Nb3 the Co would change the volume by −5.1 Å³, has a moment of 1.75 μB, and has 4 O at 2.04 to 2.14 Å. On Nb2 it would change the volume by −1.8 Å³, has a moment of 2.12 μB, and has 5 O at 2.18 Å. On O2 it would change the volume by +5.2 Å³, ends 1.07 Å off the site, has a moment of 0.78 μB, and has 4 O at 2.33 to 2.36 Å and 4 Nb at 2.41 to 2.46 Å. On O3 it would change the volume by +5.6 Å³, ends 1.11 Å off the site, has a moment of 0.98 μB, and has 4 O at 2.37 Å and 4 Nb at 2.42 Å. On Ba it would change the volume by −2.1 Å³, ends 1.13 Å off the site, has a moment of 1.84 μB, and has 3 O at 2.05 to 2.10 Å.", "No site between the atoms was calculated. Each cell was relaxed again after the Co had been pushed 0.3 Å off its place, so that no symmetry could hold it. That lowered the cell's energy by 1.86 eV for the lone Co on O2, 0.92 eV for the lone Co on Ba and 0.40 eV for the lone Co on O1, and the results above are for those forms. A lower form may still have been missed. Zero-point motion and the entropy of vibrations are left out."]}, "run_times": {"this_property": ["Choice of a supercell: 2 s on 16 vCPUs (AMD EPYC).", "r²SCAN single point, 25 runs: from 41 s (17 atoms, 720 k-points) to 21 min (85 atoms, 144 k-points, spin-polarised) on 16 vCPUs (AMD EPYC), summing to 2.5 h.", "r²SCAN relaxation in a fixed cell, 40 runs (85 atoms, 18 k-points): from 47 s (5 steps) to 10 min (spin-polarised, 15 steps) on 16 vCPUs (AMD EPYC), summing to 1.8 h.", "Together these used 68 vCPU-hours.", "Its runs, timed or not, include those on the perfect crystal, but not any shared ones behind its elements' energies and its competing phases."]}}